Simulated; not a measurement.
{"material": "amorphous SiO₂/largely crystalline HfO₂ with an oxide layer of 75% Y and 25% B", "family": "dipole layers between amorphous silica and largely crystalline hafnia", "design": {"dopant": "Y", "codopant": "B", "share": 25}, "added_cations_1e14_per_cm2": {"B": 1.81, "Y": 5.44}, "method": "Learned potentials made this structure. NEP89 quenched the two films, and PET-MAD relaxed them, and then, with every mass set to 25 u, melted the middle of the stack at 5000 K, held it at 3200 K for 4.5 ps, cooled it to 1400 K in 9 ps and then to 100 K, and relaxed it. r²SCAN at 500 eV (PAW, Γ point, dipole correction) then relaxed it for up to 12 steps, towards 0.12 eV/Å. Atoms tagged 0 stayed where the potentials put them, and those tagged 2 moved as one body. The undoped stacks' and crystalline oxides' values were calculated beforehand in the DFT code, with the same PAW files. A threshold shift is the vacuum step of a blank, which is the same stack with a layer of HfO₂, less this stack's.", "check_against_measurements": "This method missed its check: for six elements, differences between mean shifts were 0.32 V off, where 0.25 was allowed and predicting no change gives 0.44. That supports a large change's direction, and not its size. The other quantities are unchecked. No measured shift was compared for B. Measured with Y alone, in other stacks: −0.14 V for 0.1 nm of its oxide, and −0.22 V for 0.7 nm (Zheng et al., IEEE Transactions on Electron Devices, 2022).", "limits": "There is no silicon channel, gate metal or fixed charge, and the layer was put at the interface by hand. The potentials have no explicit long-range electrostatics. PET-MAD's energies favour large dipoles more than r²SCAN's do, so it probably exaggerates differences between layers. The slab's free faces can set its gap. The melt's height is fixed by an assumed volume for each oxide, which the added thickness mostly repeats.", "note": "This is one small glass. Its step scatters from glass to glass by 0.6 to 1.2 V, depending on the layer, so only the mean of many is a prediction. A state's shares are as the DFT code divides it among the atoms, and another division would give other shares.", "zero_of_the_shifts": "The blank only adds HfO₂ to HfO₂, which should shift nothing, yet its vacuum step lies 0.26 ± 0.05 V from that of the stack with no layer, for an unknown cause. So the zero of these shifts is unsure by about that much, and those from the blank were mostly more negative than the measured ones.", "threshold_shift_of_all_cells_V": {"mean": -0.289, "standard_error": 0.069, "cells": 127, "mean_from_the_stack_with_no_layer": -0.021}, "r2SCAN": {"vacuum_step_hafnia_less_silica_eV": -1.395, "slab_gap_eV": 4.373, "highest_filled_state_shares": {"O": 0.94, "Si": 0.0, "Hf": 0.06, "Y": 0.0, "B": 0.0}, "lowest_empty_state_shares": {"O": 0.39, "Si": 0.0, "Hf": 0.61, "Y": 0.0, "B": 0.0}, "threshold_shift_V": 0.119, "largest_force_left_eV_per_angstrom": 0.096, "dopants": {"B": {"effective_coordination_number": 2.99, "oxygen_bond_angstrom": 1.368, "share_of_its_oxygens_on_Si": 0.5, "share_of_its_oxygens_on_Hf": 0.33}, "Y": {"effective_coordination_number": 4.42, "oxygen_bond_angstrom": 2.209, "share_of_its_oxygens_on_Si": 0.54, "share_of_its_oxygens_on_Hf": 0.46}}, "Si_O_Si_bridges": 40, "oxygens_on_one_Si": 16, "O_O_bonds": 0}, "structure_from_the_learned_potentials": {"cell_angstrom": [10.5, 10.5, 29.0], "elements": "O O O O O O Si O Si Si Si O O O O O Si Si Si O O O O O O Si Si Si O O O Si O O O O Si O O O O Si O O O O Si Si O O Si Si O O Si O O O O O Si Si Si Si O O O Si O O O Si O O Hf O O Hf Hf Hf O O O Hf O O O O Hf O O O Hf O O Hf O O O O Hf O Hf O O Hf O O O O O O Hf Hf Hf O Hf Hf O O O Hf Hf O Hf O O O Hf O Hf O O O O O O O O Hf Hf O O Hf O O O Y Y B O O Y Y B O O Y O Y O O O O", "tags": "01000110010010111010110110011101111010000110111101110000110000011010101022221112112112212212212122211122122221112211111112221112121121212122221111111111111111111111", "positions_angstrom": [[2.609, 7.785, 8.219], [9.829, 5.312, 11.775], [5.663, 5.964, 8.436], [4.306, 8.141, 6.271], [8.296, 1.01, 6.108], [4.213, 4.358, 15.203], [9.206, 3.857, 11.378], [8.242, 5.737, 7.431], [5.286, 4.387, 8.37], [0.156, 3.034, 13.737], [10.488, 8.053, 6.385], [6.395, 3.799, 7.36], [3.526, 2.79, 11.705], [2.153, 3.563, 5.651], [5.384, 3.731, 9.826], [1.128, 9.574, 9.619], [2.44, 3.968, 11.68], [8.825, 5.439, 5.945], [1.268, 8.056, 9.05], [3.838, 4.085, 7.708], [4.772, 0.895, 10.227], [2.698, 5.564, 12.023], [0.274, 1.742, 5.941], [7.675, 4.062, 11.032], [0.271, 7.434, 16.02], [6.728, 1.001, 6.438], [0.624, 3.317, 6.185], [1.891, 7.638, 16.05], [7.564, 7.134, 9.745], [10.089, 0.58, 10.897], [6.477, 1.127, 8.066], [5.799, 0.153, 9.225], [1.423, 3.534, 12.879], [6.886, 9.762, 10.059], [5.997, 2.302, 12.004], [6.797, 8.0, 7.455], [0.841, 3.235, 9.262], [1.538, 8.068, 5.867], [9.853, 0.628, 8.135], [2.889, 5.972, 6.196], [6.051, 10.086, 6.014], [1.805, 6.892, 11.787], [1.367, 1.704, 9.271], [4.785, 4.361, 5.291], [4.232, 0.42, 12.82], [1.863, 4.091, 10.17], [4.585, 1.52, 11.726], [0.288, 0.5, 9.47], [9.567, 6.902, 5.647], [9.923, 3.333, 10.049], [4.147, 5.968, 15.381], [7.322, 8.374, 10.839], [9.976, 4.324, 5.615], [4.895, 9.647, 8.335], [7.15, 6.618, 8.248], [6.222, 2.207, 5.454], [0.489, 7.024, 12.821], [1.174, 7.035, 10.296], [7.487, 4.775, 5.182], [0.604, 3.731, 7.739], [3.409, 4.463, 6.174], [5.507, 8.925, 7.017], [6.265, 3.812, 5.74], [6.108, 3.757, 11.281], [2.47, 8.318, 12.104], [0.049, 7.833, 8.037], [9.386, 2.956, 12.741], [2.859, 7.511, 6.635], [6.223, 7.993, 12.006], [9.984, 9.557, 6.036], [8.744, 8.508, 11.593], [9.77, 0.587, 6.528], [8.85, 3.668, 21.804], [1.858, 8.919, 21.811], [7.101, 10.333, 22.29], [3.601, 1.273, 23.818], [0.13, 2.369, 19.983], [3.739, 0.884, 18.319], [1.722, 3.64, 19.572], [5.352, 2.42, 23.392], [1.891, 10.461, 18.258], [5.604, 4.353, 17.93], [3.606, 8.964, 23.769], [0.03, 1.003, 18.451], [3.385, 7.668, 19.94], [1.854, 6.197, 22.002], [7.104, 6.524, 23.814], [5.536, 6.959, 19.078], [7.102, 5.083, 22.288], [1.853, 3.669, 21.807], [7.114, 4.481, 20.075], [5.356, 3.666, 21.805], [3.602, 10.332, 22.293], [5.233, 9.906, 18.056], [8.852, 8.917, 21.808], [6.954, 6.012, 17.993], [0.104, 6.524, 23.816], [5.351, 0.946, 22.004], [7.103, 1.274, 23.814], [2.508, 6.169, 15.51], [8.929, 5.268, 15.737], [1.145, 2.57, 17.779], [8.852, 2.421, 23.389], [3.604, 3.715, 23.763], [0.254, 7.688, 19.492], [1.855, 7.668, 23.394], [1.853, 0.947, 22.003], [0.102, 1.275, 23.816], [3.604, 6.522, 23.814], [5.729, 1.796, 18.9], [8.652, 4.674, 17.7], [3.656, 4.902, 20.125], [0.103, 10.334, 22.292], [3.603, 5.083, 22.288], [9.029, 8.573, 19.757], [2.369, 7.751, 17.636], [5.219, 3.527, 19.722], [3.63, 6.299, 18.482], [7.904, 6.964, 16.379], [4.809, 6.911, 14.241], [7.065, 9.821, 20.095], [5.354, 7.669, 23.39], [1.853, 2.42, 23.392], [0.102, 8.965, 23.767], [5.213, 8.812, 19.764], [3.67, 10.168, 20.166], [6.902, 1.139, 16.34], [8.853, 0.944, 22.001], [1.796, 8.867, 19.583], [5.351, 8.918, 21.805], [7.117, 0.531, 18.15], [8.588, 1.888, 18.642], [5.354, 6.195, 21.999], [0.069, 10.178, 20.118], [7.1, 8.966, 23.764], [2.334, 4.812, 17.95], [7.103, 3.717, 23.766], [3.383, 2.405, 19.605], [0.1, 3.716, 23.763], [0.102, 5.084, 22.289], [8.853, 7.669, 23.393], [8.854, 6.196, 22.002], [8.042, 7.002, 19.266], [9.014, 3.708, 19.613], [7.255, 4.526, 15.162], [4.821, 6.47, 16.769], [5.55, 4.901, 12.218], [3.998, 8.891, 13.454], [5.783, 3.0, 16.122], [9.877, 6.204, 12.801], [3.791, 2.057, 16.685], [10.286, 0.403, 16.342], [9.208, 8.826, 16.025], [0.013, 9.42, 12.123], [10.46, 0.53, 15.008], [0.095, 4.872, 20.115], [0.592, 1.619, 14.411], [6.646, 6.245, 13.29], [10.496, 4.046, 15.02], [2.21, 3.59, 16.175], [2.561, 8.759, 15.109], [8.779, 9.668, 18.028], [8.939, 6.28, 13.792], [9.978, 10.006, 14.212]]}, "structure_after_r2SCAN": {"cell_angstrom": [10.5, 10.5, 29.0], "elements": "O O O O O O Si O Si Si Si O O O O O Si Si Si O O O O O O Si Si Si O O O Si O O O O Si O O O O Si O O O O Si Si O O Si Si O O Si O O O O O Si Si Si Si O O O Si O O O Si O O Hf O O Hf Hf Hf O O O Hf O O O O Hf O O O Hf O O Hf O O O O Hf O Hf O O Hf O O O O O O Hf Hf Hf O Hf Hf O O O Hf Hf O Hf O O O Hf O Hf O O O O O O O O Hf Hf O O Hf O O O Y Y B O O Y Y B O O Y O Y O O O O", "tags": "01000110010010111010110110011101111010000110111101110000110000011010101022221112112112212212212122211122122221112211111112221112121121212122221111111111111111111111", "positions_angstrom": [[2.609, 7.785, 8.219], [9.902, 5.418, 11.652], [5.663, 5.964, 8.436], [4.306, 8.141, 6.271], [8.296, 1.01, 6.108], [4.318, 4.506, 14.998], [9.269, 3.962, 11.303], [8.242, 5.737, 7.431], [5.286, 4.387, 8.37], [0.229, 3.157, 13.628], [10.488, 8.053, 6.385], [6.395, 3.799, 7.36], [3.618, 2.837, 11.695], [2.153, 3.563, 5.651], [5.413, 3.717, 9.808], [1.135, 9.586, 9.599], [2.557, 4.03, 11.602], [8.825, 5.439, 5.945], [1.27, 8.065, 9.037], [3.838, 4.085, 7.708], [4.843, 0.897, 10.242], [2.849, 5.623, 11.899], [0.274, 1.742, 5.941], [7.741, 4.171, 10.934], [0.322, 7.55, 15.834], [6.728, 1.001, 6.438], [0.624, 3.317, 6.185], [1.94, 7.76, 15.828], [7.588, 7.138, 9.731], [10.162, 0.642, 10.884], [6.477, 1.127, 8.066], [5.828, 0.146, 9.211], [1.498, 3.668, 12.785], [6.978, 9.786, 9.979], [6.111, 2.373, 11.964], [6.797, 8.0, 7.455], [0.913, 3.238, 9.239], [1.538, 8.068, 5.867], [9.853, 0.628, 8.135], [2.889, 5.972, 6.196], [6.051, 10.086, 6.014], [1.933, 6.939, 11.706], [1.422, 1.702, 9.215], [4.785, 4.361, 5.291], [4.364, 0.53, 12.837], [1.974, 4.094, 10.094], [4.697, 1.59, 11.71], [0.317, 0.529, 9.443], [9.567, 6.902, 5.647], [10.008, 3.352, 10.034], [4.224, 6.106, 15.181], [7.429, 8.425, 10.78], [9.976, 4.324, 5.615], [4.895, 9.647, 8.335], [7.15, 6.618, 8.248], [6.222, 2.207, 5.454], [0.654, 7.038, 12.777], [1.196, 7.038, 10.265], [7.487, 4.775, 5.182], [0.604, 3.731, 7.739], [3.409, 4.463, 6.174], [5.507, 8.925, 7.017], [6.265, 3.812, 5.74], [6.19, 3.82, 11.229], [2.596, 8.375, 11.946], [0.049, 7.833, 8.037], [9.425, 3.094, 12.684], [2.859, 7.511, 6.635], [6.34, 8.114, 11.965], [9.984, 9.557, 6.036], [8.88, 8.525, 11.483], [9.77, 0.587, 6.528], [8.933, 3.876, 21.562], [1.94, 9.127, 21.569], [7.183, 10.54, 22.047], [3.683, 1.481, 23.576], [0.227, 2.566, 19.752], [3.83, 1.068, 18.092], [1.809, 3.837, 19.33], [5.435, 2.628, 23.15], [1.983, 10.649, 18.024], [5.685, 4.529, 17.706], [3.688, 9.172, 23.527], [0.127, 1.201, 18.227], [3.467, 7.874, 19.709], [1.936, 6.405, 21.759], [7.186, 6.731, 23.572], [5.607, 7.153, 18.852], [7.185, 5.29, 22.046], [1.936, 3.877, 21.565], [7.191, 4.697, 19.837], [5.438, 3.874, 21.563], [3.684, 10.54, 22.051], [5.32, 10.093, 17.812], [8.935, 9.124, 21.566], [7.021, 6.188, 17.796], [0.186, 6.731, 23.574], [5.434, 1.153, 21.762], [7.185, 1.482, 23.572], [2.584, 6.305, 15.287], [9.043, 5.436, 15.582], [1.246, 2.749, 17.547], [8.934, 2.628, 23.147], [3.686, 3.922, 23.521], [0.33, 7.899, 19.23], [1.937, 7.876, 23.152], [1.935, 1.154, 21.761], [0.184, 1.482, 23.574], [3.687, 6.729, 23.572], [5.816, 1.984, 18.673], [8.742, 4.863, 17.516], [3.734, 5.101, 19.892], [0.185, 10.541, 22.05], [3.685, 5.29, 22.046], [9.106, 8.772, 19.528], [2.439, 7.916, 17.399], [5.295, 3.712, 19.489], [3.704, 6.488, 18.265], [7.958, 7.122, 16.165], [4.914, 7.031, 14.057], [7.142, 10.034, 19.865], [5.436, 7.877, 23.148], [1.935, 2.627, 23.15], [0.184, 9.173, 23.525], [5.299, 9.009, 19.526], [3.763, 10.37, 19.927], [7.004, 1.291, 16.11], [8.935, 1.152, 21.759], [1.877, 9.061, 19.345], [5.433, 9.125, 21.563], [7.209, 0.72, 17.932], [8.673, 2.083, 18.42], [5.436, 6.402, 21.757], [0.151, 10.379, 19.882], [7.183, 9.173, 23.522], [2.434, 4.989, 17.707], [7.185, 3.924, 23.524], [3.47, 2.607, 19.359], [0.182, 3.924, 23.521], [0.185, 5.292, 22.047], [8.936, 7.877, 23.15], [8.936, 6.404, 21.76], [8.105, 7.224, 19.04], [9.097, 3.896, 19.393], [7.378, 4.675, 14.984], [4.888, 6.633, 16.561], [5.617, 4.977, 12.132], [4.112, 8.985, 13.314], [5.889, 3.146, 15.904], [9.995, 6.294, 12.688], [3.899, 2.213, 16.45], [10.364, 0.552, 16.167], [9.257, 8.962, 15.842], [0.15, 9.454, 12.029], [10.546, 0.652, 14.839], [0.179, 5.066, 19.867], [0.683, 1.732, 14.244], [6.758, 6.314, 13.172], [10.586, 4.173, 14.901], [2.328, 3.743, 15.943], [2.575, 8.886, 14.873], [8.831, 9.845, 17.802], [9.04, 6.424, 13.653], [10.067, 10.119, 14.06]]}, "run_times": ["melt and quench of 2 cells with the learned potential PET-MAD, 64 runs (164 atoms): 1,966 to 5,581 s each on 4 vCPUs (AMD EPYC, Intel Xeon).", "r²SCAN relaxation, 127 runs (164 atoms): 121 to 955 s each on 16 vCPUs (AMD EPYC, Intel Xeon).", "HSE06 single point, 4 runs (164 atoms): 541 to 671 s each on 16 vCPUs (AMD EPYC)."]}